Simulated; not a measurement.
{"formula": "MgSeO4", "space_group": "Cmcm", "property": "large polarons", "method": {"name": "r²SCAN, by Fröhlich's model and Feynman's solution of it, from the band masses, the Born charges and the vibrations at Γ", "program": "dft", "known_error": "In our tests on six simple semiconductors and halides, the electrons' coupling lay within 20% of the value that follows from measurements in five (listed by Devreese, arXiv:cond-mat/0004497) and was half of it in CuCl (whose measured phonon we took from memory), and holes, edges of d or f bands and compounds of Pb, Bi or Po weren't tested."}, "notes": ["Spin–orbit coupling is left out. Where the edge is made of the p, d or f levels of Se, it can change a mass severalfold, and the other values change with the mass.", "Masses are in electron masses, at the polar phonons' energy from each band edge, and α is the Fröhlich coupling. The model leaves out short-range forces, which can trap a carrier whatever its α.", "Here k is in the reciprocal vectors of the cell that is given.", "The remaining notes are on the crystal's structure and ground state.", "The gap in r²SCAN is typically 20 to 30% too narrow, by our tests."], "caution": "Some of these results are doubtful; see the notes after them.", "values": {"electron_frohlich_coupling": 2.17, "electron_polaron_binding_meV": 147, "electron_polaron_mass_m_e": 0.8, "hole_frohlich_coupling": 4.78, "hole_polaron_binding_meV": 342, "hole_polaron_mass_m_e": null, "mean_longitudinal_polar_phonon_meV": 66}, "structure": {"cell": {"a": 5.441, "b": 8.197, "c": 6.504}, "sites": [["Mg", "4a", 0, 0, 0], ["Se", "4c", 0, 0.3517, 0.25], ["O", "8f", 0, 0.2444, 0.0406], ["O", "8g", 0.2472, 0.4717, 0.25]], "relaxed_in": "r²SCAN", "starting_structure": "a calculated one from the Materials Project"}, "ground_state": {"method": "r²SCAN", "program": "dft", "energy_above_hull_meV_per_atom": 0, "magnetic_order": "none"}, "notes_on_the_results": {"notes": ["ε∞ is 2.81 and ε₀ is 6.81, and 1/ε∞ − 1/ε₀, as a mean over directions, is 0.205. The longitudinal polar modes that screen most lie between 38 and 122 meV. One mean stands for them only roughly.", "Electrons, at Γ: the conductivity mass is 0.52, and α uses ⟨√m⟩² = 0.52. Summed over the polar modes, α is 2.17, and with a mean phonon of 66 meV the length √(ħ/2mω) is 10.5 Å. The polaron is bound by 147 meV, and its mass is 0.80.", "Holes, at the zone-boundary point k = (0, 1, 0): the conductivity mass is 2.2, and α uses ⟨√m⟩² = 2.7. Summed over the polar modes, α is 4.78, and with a mean phonon of 67 meV the length √(ħ/2mω) is 4.6 Å. The polaron is bound by 342 meV, and its mass is 18. With the band's anisotropy, the coupling is taken to add to the polaron's mass as α = 6.23 would in a round band. By direction and band, the masses run from about 1.1 to 8.8 or more, so one mass stands for them only roughly. The polaron's mass counts as no value, since at so strong a coupling it rises steeply with any error in α, and the carrier may trap itself. Another valley at a point near k = (0, 0, 0.4), 0.11 eV further from the gap, is left out."]}, "run_times": {"this_property": ["r²SCAN DFPT Γ-point phonons, permittivity and Born charges with their ground state (12 atoms, 60 k-points, further k-points of its own for the field's response): 22 s on 16 vCPUs (AMD EPYC).", "r²SCAN single point with band energies, 5 runs (12 atoms, 60 k-points): from 7 s (bands at 12 k-points) to 11 s (bands at 56 k-points) on 4 vCPUs (AMD EPYC), summing to 42 s.", "Together these used 8.7 vCPU-minutes."]}}